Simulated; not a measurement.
{"formula": "Ca2Ta2O7", "space_group": "C2", "property": "relaxed structure and ground state", "method": {"name": "revPBE", "program": "dft", "in_general": "The crystal is relaxed with density functional theory in a plane-wave PAW code, using revPBE, a GGA functional, with spin. DFT starts from a learned potential's guess (PET-MAD or PET-OMat) where that lies near the starting structure, and from the starting structure too where the guess goes far. A few collinear magnetic orders are tried wherever a moment survives, and the relaxation keeps the starting symmetry unless such an order lowers it. All this is at 0 K, for perfectly ordered crystals, without zero-point energy, spin–orbit coupling, a Hubbard U or long-range dispersion forces."}, "structure": {"cell": {"a": 12.908, "b": 7.498, "c": 43.241, "beta": 95.69}, "sites": [["Ca", "2a", 0, -0.0089, 0], ["Ca", "2b", 0, 0, 0.5], ["Ca", "4c", 0.031, 0.2995, 0.3573], ["Ca", "4c", 0.0695, 0.7882, 0.9274], ["Ca", "4c", 0.0745, 0.0383, 0.7148], ["Ca", "4c", 0.0847, 0.75, 0.5744], ["Ca", "4c", 0.0976, 0.2567, 0.5698], ["Ca", "4c", 0.1297, 0.5481, 0.8541], ["Ca", "4c", 0.118, 0.2732, 0.1386], ["Ca", "4c", 0.1344, 0.7643, 0.1371], ["Ca", "4c", 0.1624, 0.4899, 0.4316], ["Ca", "4c", 0.1704, 0.7642, 0.2859], ["Ca", "4c", 0.1819, 0.2637, 0.7878], ["Ca", "4c", 0.1945, 0.259, 0.2929], ["Ca", "4c", 0.2489, 0.2344, 0.0019], ["Ta", "2a", 0, 0.5345, 0], ["Ta", "2b", 0, 0.506, 0.5], ["Ta", "4c", 0.0383, 0.7759, 0.3548], ["Ta", "4c", 0.0615, 0.2608, 0.9309], ["Ta", "4c", 0.0601, 0.5272, 0.2103], ["Ta", "4c", 0.0659, 0.0277, 0.219], ["Ta", "4c", 0.0705, 0.4991, 0.7163], ["Ta", "4c", 0.1156, 0.017, 0.8556], ["Ta", "4c", 0.1328, 0.0276, 0.428], ["Ta", "4c", 0.187, 0.7773, 0.7838], ["Ta", "4c", 0.188, 0.0076, 0.0701], ["Ta", "4c", 0.1899, 0.5078, 0.0718], ["Ta", "4c", 0.2119, 0.0204, 0.6421], ["Ta", "4c", 0.2102, 0.5214, 0.6411], ["Ta", "4c", 0.2478, 0.7622, 0.4979], ["O", "4c", 0.0038, 0.7083, 0.3115], ["O", "4c", 0.0045, 0.5093, 0.4536], ["O", "4c", 0.0077, 0.0051, 0.4494], ["O", "4c", 0.0131, 0.313, 0.3053], ["O", "4c", 0.0137, 0.0295, 0.1711], ["O", "4c", 0.0206, 0.279, 0.2163], ["O", "4c", 0.0358, 0.0544, 0.0619], ["O", "4c", 0.0417, 0.557, 0.258], ["O", "4c", 0.056, 0.4143, 0.0846], ["O", "4c", 0.0559, 0.1755, 0.8861], ["O", "4c", 0.0589, 0.7991, 0.8758], ["O", "4c", 0.0616, 0.9732, 0.6493], ["O", "4c", 0.0614, 0.3184, 0.9752], ["O", "4c", 0.0611, 0.5163, 0.1656], ["O", "4c", 0.0656, 0.7168, 0.9775], ["O", "4c", 0.0649, 0.6019, 0.6288], ["O", "4c", 0.0703, 0.2344, 0.4071], ["O", "4c", 0.072, 0.8337, 0.4006], ["O", "4c", 0.0824, 0.9735, 0.7738], ["O", "4c", 0.0921, 0.5801, 0.7963], ["O", "4c", 0.0984, 0.028, 0.2638], ["O", "4c", 0.1028, 0.3056, 0.5084], ["O", "4c", 0.1029, 0.7074, 0.5051], ["O", "4c", 0.1142, 0.7787, 0.2132], ["O", "4c", 0.1347, 0.5137, 0.0267], ["O", "4c", 0.1406, 0.7529, 0.079], ["O", "4c", 0.1404, 0.5744, 0.3621], ["O", "4c", 0.1486, 0.9338, 0.3427], ["O", "4c", 0.1594, 0.4482, 0.9229], ["O", "4c", 0.1596, 0.2716, 0.6353], ["O", "4c", 0.1567, 0.315, 0.7364], ["O", "4c", 0.1614, 0.7117, 0.7391], ["O", "4c", 0.1747, 0.0807, 0.9421], ["O", "4c", 0.1804, 0.5212, 0.6857], ["O", "4c", 0.1841, 0.9724, 0.0241], ["O", "4c", 0.1862, 0.2329, 0.8396], ["O", "4c", 0.1869, 0.9866, 0.5962], ["O", "4c", 0.191, 0.8401, 0.8295], ["O", "4c", 0.1948, 0.0392, 0.1166], ["O", "4c", 0.2026, 0.0999, 0.207], ["O", "4c", 0.2085, 0.4603, 0.2228], ["O", "4c", 0.2096, 0.1989, 0.4572], ["O", "4c", 0.2118, 0.8147, 0.4535], ["O", "4c", 0.2277, 0.0062, 0.5139], ["O", "4c", 0.2336, 0.0379, 0.6891], ["O", "4c", 0.2349, 0.2673, 0.3513], ["O", "4c", 0.2344, 0.5307, 0.5965], ["O", "4c", 0.2362, 0.2554, 0.0631], ["O", "4c", 0.2429, 0.4903, 0.1154]], "relaxed_in": "revPBE", "starting_structure": "a measured one from the Crystallography Open Database", "before_relaxation": {"space_group": "C2", "cell": {"a": 12.726, "b": 7.38, "c": 42.358, "beta": 95.77}, "sites": [["Ca", "2a", 0, 0, 0], ["Ca", "2b", 0, 0.017, 0.5], ["Ca", "4c", 0.0329, 0.277, 0.3564], ["Ca", "4c", 0.0643, 0.768, 0.9269], ["Ca", "4c", 0.0737, 0.0261, 0.7142], ["Ca", "4c", 0.1011, 0.7537, 0.5693], ["Ca", "4c", 0.1043, 0.267, 0.5716], ["Ca", "4c", 0.1237, 0.515, 0.8587], ["Ca", "4c", 0.1274, 0.2707, 0.1422], ["Ca", "4c", 0.1275, 0.7757, 0.1409], ["Ca", "4c", 0.1521, 0.5176, 0.4274], ["Ca", "4c", 0.1764, 0.7809, 0.2878], ["Ca", "4c", 0.1838, 0.267, 0.7875], ["Ca", "4c", 0.1858, 0.2807, 0.2889], ["Ca", "4c", 0.2469, 0.2422, 0.0023], ["Ta", "2a", 0, 0.5389, 0], ["Ta", "2b", 0, 0.5151, 0.5], ["Ta", "4c", 0.0361, 0.7717, 0.3559], ["Ta", "4c", 0.0606, 0.2609, 0.9306], ["Ta", "4c", 0.0618, 0.5286, 0.2112], ["Ta", "4c", 0.0659, 0.0284, 0.2184], ["Ta", "4c", 0.0715, 0.5022, 0.7159], ["Ta", "4c", 0.1174, 0.017, 0.8559], ["Ta", "4c", 0.1305, 0.0341, 0.4284], ["Ta", "4c", 0.186, 0.776, 0.7839], ["Ta", "4c", 0.1892, 0.0075, 0.0707], ["Ta", "4c", 0.1894, 0.508, 0.0717], ["Ta", "4c", 0.2112, 0.021, 0.642], ["Ta", "4c", 0.2126, 0.523, 0.641], ["Ta", "4c", 0.2482, 0.7679, 0.4982], ["O", "4c", 0.0022, 0.713, 0.3122], ["O", "4c", 0.003, 0.517, 0.4538], ["O", "4c", 0.0062, 0.009, 0.4492], ["O", "4c", 0.0145, 0.316, 0.3046], ["O", "4c", 0.0176, 0.024, 0.1706], ["O", "4c", 0.0185, 0.282, 0.2163], ["O", "4c", 0.0361, 0.057, 0.0629], ["O", "4c", 0.044, 0.562, 0.2583], ["O", "4c", 0.0546, 0.426, 0.0843], ["O", "4c", 0.0563, 0.188, 0.8849], ["O", "4c", 0.0585, 0.8, 0.875], ["O", "4c", 0.0595, 0.983, 0.6489], ["O", "4c", 0.0603, 0.323, 0.9753], ["O", "4c", 0.0627, 0.512, 0.1662], ["O", "4c", 0.0661, 0.723, 0.9772], ["O", "4c", 0.0674, 0.603, 0.628], ["O", "4c", 0.0701, 0.24, 0.4066], ["O", "4c", 0.0728, 0.836, 0.402], ["O", "4c", 0.0803, 0.973, 0.7738], ["O", "4c", 0.0926, 0.579, 0.7965], ["O", "4c", 0.1, 0.034, 0.2633], ["O", "4c", 0.1004, 0.313, 0.5069], ["O", "4c", 0.1031, 0.72, 0.5064], ["O", "4c", 0.1182, 0.781, 0.2124], ["O", "4c", 0.1364, 0.515, 0.0267], ["O", "4c", 0.1399, 0.759, 0.0788], ["O", "4c", 0.1408, 0.573, 0.3629], ["O", "4c", 0.1449, 0.937, 0.3429], ["O", "4c", 0.1563, 0.454, 0.9223], ["O", "4c", 0.1603, 0.274, 0.6346], ["O", "4c", 0.16, 0.322, 0.7363], ["O", "4c", 0.1611, 0.717, 0.7388], ["O", "4c", 0.1745, 0.091, 0.9425], ["O", "4c", 0.1815, 0.52, 0.6857], ["O", "4c", 0.1834, 0.974, 0.0248], ["O", "4c", 0.1865, 0.233, 0.8399], ["O", "4c", 0.1889, 0.991, 0.596], ["O", "4c", 0.1946, 0.851, 0.8291], ["O", "4c", 0.1969, 0.041, 0.1171], ["O", "4c", 0.2046, 0.101, 0.2053], ["O", "4c", 0.208, 0.458, 0.2259], ["O", "4c", 0.2142, 0.209, 0.4563], ["O", "4c", 0.2135, 0.819, 0.4537], ["O", "4c", 0.2274, 0.013, 0.5136], ["O", "4c", 0.2336, 0.042, 0.6888], ["O", "4c", 0.2345, 0.271, 0.3513], ["O", "4c", 0.2348, 0.532, 0.5962], ["O", "4c", 0.2377, 0.262, 0.0633], ["O", "4c", 0.2466, 0.492, 0.1156]]}}, "values": {"volume_Å3_per_atom": 13.52, "density_g_per_cm3": 6.19, "formation_energy_eV_per_atom": -2.884, "band_gap_eV": 3.33, "least_direct_gap_eV": 3.39, "magnetic_order": "none"}, "measured": ["The calculation began from the structure of COD 1526160 (Grey et al., Journal of Solid State Chemistry, 2001)."], "notes_on_the_results": {"notes": ["Relaxed Ca₂Ta₂O₇: space group C2, 154 atoms in the primitive cell, 13.52 Å³ per atom, 6.19 g/cm³", "Neighbours: Ca1, Ca5 and Ca7 have 8 O at 2.42 to 2.87 Å [distorted CaO₈ cube]. Ca2 and Ca13 have 8 O (2 at 2.20 to 2.25 and 6 at 2.56 to 2.94 Å, the nearest two 172 to 178° apart) [distorted CaO₈ hexagonal bipyramid]. Ca3 and Ca4 have 7 O at 2.22 to 2.82 Å [1 more O at 3.23 to 3.25 Å]. Ca6 and Ca11 have 8 O (6 at 2.34 to 2.67 and 2 at 3.04 to 3.13 Å) [more O from 3.68 Å]. Ca8 has 8 O (6 at 2.33 to 2.59 and 2 at 3.06 to 3.30 Å) [1 more O at 3.60 Å]. Ca9 has 7 O at 2.27 to 2.75 Å [1 more O at 3.32 Å]. Ca10 and Ca12 have 7 O at 2.31 to 3.00 Å [more O from 3.16 Å]. Ca14 has 9 O (6 at 2.39 to 2.53 and 3 at 3.25 to 3.40 Å) [2 more O at 3.81 to 3.91 Å]. Ca15 has 8 O at 2.32 to 2.90 Å. Ta1, Ta2, Ta5, Ta6, Ta8, Ta9, Ta10, Ta11 and Ta13 have 6 O at 1.92 to 2.14 Å [TaO₆ octahedron, uneven bonds, angles 81 to 101°]. Ta3, Ta4, Ta12, Ta14 and Ta15 have 6 O at 1.94 to 2.04 Å [TaO₆ octahedron, angles 83 to 97°]. Ta7 has 6 O at 1.93 to 2.16 Å [TaO₆ octahedron, uneven bonds, angles 81 to 109°]. O1, O18, O23, O27, O30, O32, O34 and O42 have 2 Ta at 1.95 to 2.16 Å (131 to 147° apart) and 2 Ca (1 at 2.45 to 2.56 and 1 at 2.85 to 3.13 Å). O2, O3, O4, O11, O14, O15, O17, O21, O31, O35, O36, O37, O39 and O45 have 1 Ta at 1.92 to 2.03 Å and 3 Ca at 2.20 to 2.57 Å. O5, O7, O12, O13, O16, O20, O22, O25, O26, O33, O38, O43, O44, O46, O47 and O49 have 2 Ta at 1.93 to 2.14 Å (134 to 140° apart) and 2 Ca at 2.48 to 3.00 Å. O6, O9, O24, O28 and O41 have 2 Ta at 1.95 to 2.01 Å (140 to 147° apart) and 1 Ca at 2.60 to 2.81 Å. O8 and O10 have 2 Ta at 1.96 to 2.11 Å (134 to 147° apart) and 2 Ca (1 at 2.50 and 1 at 3.25 to 3.30 Å). O19 and O48 have 2 Ta at 1.99 to 2.03 Å (138° apart) and 2 Ca at 2.51 to 2.67 Å. O29 has 2 Ta at 1.94 and 2.01 Å (141° apart) and 2 Ca at 2.82 and 3.06 Å. O40 has 2 Ta at 1.96 Å (142° apart) and 1 Ca at 2.93 Å. The shortest Ca–Ta distance is 3.42 Å, Ca–Ca 3.65 Å and Ta–Ta 3.71 Å.", "DFT ends in this structure from the starting structure. From a learned potential's guess it ends with 6 of the 154 atoms over 0.15 Å from their places here, by up to 0.50 Å for Ca. That is 25 meV higher for all 154 atoms together.", "Formation energy: −2.884 eV per atom, from fcc Ca (space group Fm-3m), bcc Ta (space group Im-3m) and O₂ molecules.", "Magnetism: no moments survive from a start with parallel spins.", "Band gap (revPBE): 3.33 eV, indirect, from the zone-boundary point k = (1, 0, 0) to Γ. The least direct gap is 3.39 eV, at Γ. Here k is in the reciprocal axes of the conventional cell."]}, "run_times": {"this_calculation": ["The learned potential PET-MAD, first guess at the structure, which DFT may not use (154 atoms): 81 s on 4 vCPUs (Intel Xeon).", "revPBE single point, 4 runs (154 atoms): from 1.9 min (9 k-points, spin-polarised) to 3.9 min (25 k-points) on 16 vCPUs, summing to 10 min.", "revPBE relaxation, 3 runs (154 atoms, 9 k-points): from 62 s (2 steps) to 3.5 min (10 steps) on 16 vCPUs, summing to 7.6 min.", "revPBE single point with band energies, 2 runs (154 atoms, 9 k-points): 3.3 min (bands at 20 k-points) and 4.3 min (bands at 24 k-points) on 16 vCPUs (AMD EPYC).", "Together these used 6.8 vCPU-hours."]}}